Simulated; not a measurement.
{"formula": "Tl2BiP2S7", "space_group": "C2/c", "property": "relaxed structure and ground state", "method": {"name": "LDA", "program": "dft", "in_general": "The crystal is relaxed with density functional theory in a plane-wave PAW code, using LDA, the local density approximation, with spin. DFT starts from a learned potential's guess (PET-MAD or PET-OMat) where that lies near the starting structure, and from the starting structure too where the guess goes far. A few collinear magnetic orders are tried wherever a moment survives, and the relaxation keeps the starting symmetry unless such an order lowers it. All this is at 0 K, for perfectly ordered crystals, without zero-point energy, spin–orbit coupling, a Hubbard U or long-range dispersion forces.", "caveats": ["Spin–orbit coupling, which is left out, may narrow this gap. In our tests on 266 insulators with bismuth, pooled over methods from PBE and r²SCAN to hybrids and G₀W₀, it took 0.45 eV off the gap in the median, and up to 1.7.", "Its PAW files were made for PBE, and in tests two programs' LDA formation energies typically differed by 0.01 eV per atom, and by 0.02 in oxides."]}, "structure": {"cell": {"a": 22.634, "b": 6.543, "c": 17.798, "beta": 120.45}, "sites": [["Tl", "8f", 0.0054, 0.0332, 0.378], ["Tl", "8f", 0.1768, 0.4962, 0.5231], ["Bi", "8f", 0.1607, 0.4496, 0.7442], ["P", "8f", 0.0481, 0.4748, 0.8128], ["P", "8f", 0.1644, 0.0103, 0.1342], ["S", "8f", 0.0206, 0.478, 0.9023], ["S", "8f", 0.0978, 0.2149, 0.8125], ["S", "8f", 0.0981, 0.2289, 0.5818], ["S", "8f", 0.1013, 0.2767, 0.311], ["S", "8f", 0.1043, 0.2633, 0.0993], ["S", "8f", 0.2192, 0.03, 0.7679], ["S", "8f", 0.2301, 0.0167, 0.0873]], "relaxed_in": "LDA", "starting_structure": "a measured one from the Crystallography Open Database", "before_relaxation": {"space_group": "C2/c", "cell": {"a": 22.964, "b": 6.694, "c": 18.472, "beta": 121.2}, "sites": [["Tl", "8f", 0.011, 0.0234, 0.3864], ["Tl", "8f", 0.1819, 0.4988, 0.5269], ["Bi", "8f", 0.1605, 0.4558, 0.7454], ["P", "8f", 0.0488, 0.4824, 0.8112], ["P", "8f", 0.1624, 0.0021, 0.1348], ["S", "8f", 0.0242, 0.4837, 0.8996], ["S", "8f", 0.0985, 0.2295, 0.8104], ["S", "8f", 0.0986, 0.2356, 0.5827], ["S", "8f", 0.1015, 0.2754, 0.3088], ["S", "8f", 0.1048, 0.252, 0.0982], ["S", "8f", 0.2168, 0.0349, 0.7642], ["S", "8f", 0.2305, 0.0085, 0.0931]]}}, "values": {"volume_Å3_per_atom": 23.67, "density_g_per_cm3": 5.29, "formation_energy_eV_per_atom": -0.381, "band_gap_eV": 1.83, "least_direct_gap_eV": 1.91, "magnetic_order": "none"}, "measured": ["Measured at 175 K: a = 22.964 Å, b = 6.694 Å, c = 18.472 Å and β = 121.20° (McGuire et al., Chemistry of Materials, 2005; COD 4000519). The relaxed volume is 6.5% smaller. In the measured cell, the relaxed fractional coordinates put every atom within 0.16 Å of its measured place."], "notes_on_the_results": {"notes": ["Relaxed Tl₂BiP₂S₇: space group C2/c, 48 atoms in the primitive cell, 23.67 Å³ per atom, 5.29 g/cm³", "Neighbours: Tl1 has 9 S at 3.10 to 3.40 Å [1 more S at 3.92 Å]. Tl2 has 8 S at 3.04 to 3.56 Å and 1 P at 3.39 Å [1 more S at 3.74 Å]. Bi has 7 S at 2.76 to 2.98 Å. P1 has 3 S (1 at 1.98, 1 at 2.03 and 1 at 2.04 Å), 1 P at 2.19 Å and 1 Tl at 3.39 Å. P2 has 4 S (1 at 2.03, 2 at 2.04 and 1 at 2.07 Å). S1 has 1 P at 1.98 Å and 3 Tl (1 at 3.07, 1 at 3.22 and 1 at 3.37 Å). S2 and S5 have 1 P at 2.03 to 2.04 Å, 1 Bi at 2.76 to 2.91 Å and 2 Tl at 3.04 to 3.40 Å. S3, S4 and S7 have 1 P at 2.03 to 2.04 Å, 1 Bi at 2.76 to 2.88 Å and 3 Tl at 3.04 to 3.56 Å. S6 has 1 P at 2.07 Å, 2 Bi at 2.88 and 2.98 Å and 1 Tl at 3.25 Å. The shortest Bi–P distance is 3.34 Å.", "DFT ends in this structure both from the starting structure and from a learned potential's guess.", "Formation energy: −0.381 eV per atom, from hcp Tl (space group P6_3/mmc), rhombohedral Bi (space group R-3m), black P (space group Cmce; measured enthalpies usually start from red P or else from white P, which lies higher) and orthorhombic S₈ (space group Fddd).", "Magnetism: no moments survive from a start with parallel spins.", "Band gap (LDA): 1.83 eV, indirect, from a point near k = (0, 0.33, 0) to a point near k = (0.44, 0, −0.61). The least direct gap is 1.91 eV, at a point near k = (0.56, 0, 0.28). Spin–orbit coupling, which is left out, may narrow this gap. In our tests on 266 insulators with bismuth, pooled over methods from PBE and r²SCAN to hybrids and G₀W₀, it took 0.45 eV off the gap in the median, and up to 1.7. Here k is in the reciprocal axes of the conventional cell."]}, "run_times": {"this_calculation": ["The learned potential PET-MAD, first guess at the structure, which DFT may not use (48 atoms): 35 s on 4 vCPUs (AMD EPYC).", "LDA single point, 2 runs (48 atoms, 10 k-points, spin-polarised): 12 to 13 s each on 16 vCPUs (AMD EPYC).", "LDA relaxation, 3 runs (48 atoms): from 13 s (9 k-points, 7 steps) to 33 s (10 k-points, 10 steps) on 16 vCPUs (AMD EPYC), summing to 64 s.", "LDA single point with band energies, 3 runs (48 atoms, 10 k-points): from 25 s (bands at 40 k-points) to 42 s (bands at 73 k-points) on 16 vCPUs (AMD EPYC), summing to 92 s.", "Together these used 51 vCPU-minutes."]}}